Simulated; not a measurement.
{"formula": "LiMnAs", "space_group": "P4/nmm", "property": "band gap", "method": {"name": "HSE06, without phonons or spin–orbit coupling", "program": "dft", "known_error": "We have no test on such magnets, and in our tests on 44 magnetic insulators of 3d metals HSE06 missed the measured gap by 0.7 eV on average."}, "notes": ["Whether the gap is direct is judged in the zone of the magnetic cell, which is twice as large as the crystal's primitive cell and folds its bands.", "The remaining notes are on the crystal's structure and ground state.", "r²SCAN can choose the wrong magnetic order, or give one to a crystal that really has none."], "structure": {"origin_choice": 2, "cell": {"a": 4.218, "c": 6.122}, "sites": [["Li", "2a", 0.75, 0.25, 0], ["Mn", "2b", 0.75, 0.25, 0.5], ["As", "2c", 0.25, 0.25, 0.2617]], "relaxed_in": "r²SCAN", "starting_structure": "a measured one from the Crystallography Open Database"}, "values": {"band_gap_eV": 1.41, "gap_type": "indirect", "least_direct_gap_eV": 1.94}, "ground_state": {"method": "r²SCAN", "program": "dft", "energy_above_hull_meV_per_atom": 0, "band_gap_eV": 0.85, "magnetic_order": "antiferromagnetic"}, "run_times": {"this_property": ["HSE06 single point with band energies (12 atoms, 36 k-points, bands at 3 k-points, spin-polarised): 29 s on 16 vCPUs (AMD EPYC)."]}}